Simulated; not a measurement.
{"formula": "CuSn4", "space_group": "I4/mmm", "property": "orbital make-up of the electronic states", "method": {"name": "r²SCAN, with Löwdin's projections of the states", "program": "our DFT code", "known_error": "In our tests on 61 crystals, our DFT code and VASP agreed within 0.05 eV on a centre and 1 point on a share nine times in ten, but another choice of orbitals often changes a share by 10 to 60% of itself, and typically moves a centre by 0.1 eV, or by 0.3 for an early metal's d and 0.7 for a metal's p."}, "notes": ["Our DFT code projects the states on free atoms' orbitals, made orthogonal by Löwdin's method, and our own script averages over energy, so counts and shares are approximate.", "A shell's centre is the mean energy of the middle 80% of its filled states, over all its element's atoms, and its marks are the means around their 10% and 90% points. Its count includes its share of the bonds, so a formally empty shell has one too.", "Energies are from the Fermi level, and states are counted down to −12 eV, or −17 for Sn 5s and Sn 5p. A shell may have gaps between its marks, so its centre is a mean and needn't be a level. Weight in a distant band can pull a mark far out, and the centre too.", "Densities of states are of both spins, and are converged to about 5%, except beside narrow peaks and in dips. Those at the Fermi level are averaged over about 0.1 eV, so beside a steep edge they take in its tail.", "The rest of the states lies in shells that aren't named, such as most elements' outer s, or in no orbital, as between the atoms. Most metals' empty p shells aren't projected on, so their neighbours' counts and shares take in part of that weight.", "These states are calculated without spin–orbit coupling, which would split Sn 5p.", "The remaining notes are on the crystal's structure and ground state.", "r²SCAN puts grey tin, the reference for Sn, about 0.1 eV per atom too far below white tin, the metal (against the real difference in Mehl et al., arXiv:2010.07168). So a metal's formation energy can be about 0.1 eV too high for each Sn atom, as our fit to measured intermetallics also finds, with a wide scatter. That changes its energy above the hull only where elemental Sn is a competing phase."], "structure": {"cell": {"a": 4.429, "c": 12.685}, "sites": [["Cu", "2a", 0, 0, 0], ["Sn", "8g", 0, 0.5, 0.1305]], "relaxed_in": "r²SCAN", "starting_structure": "a guess, made by putting other elements into another crystal's structure, and relaxing or resizing it with learned potentials"}, "values": {"filled_shells": {"Cu 3d": {"electrons_per_atom": 9.7, "centre_eV": -3.7, "lower_mark_eV": -4.5, "upper_mark_eV": -2.7}, "Sn 5s": {"electrons_per_atom": 1.6, "centre_eV": -7.14, "lower_mark_eV": -10.1, "upper_mark_eV": -2.0}, "Sn 5p": {"electrons_per_atom": 2.5, "centre_eV": -3.37, "lower_mark_eV": -8.2, "upper_mark_eV": -0.7}}, "states_at_the_fermi_level_per_eV_per_atom": 0.49, "mean_states_per_eV_per_atom_in_ranges_from_the_fermi_level": {"−1.5 to 0 eV": 0.44, "−0.3 to 0 eV": 0.46, "0 to 0.3 eV": 0.5, "0 to 1.5 eV": 0.43}, "shares_at_the_fermi_level_percent": {"Sn 5p": 72, "Sn 5s": 17, "Cu 3d": 6, "the rest": 5}, "states_at_the_fermi_level_per_eV_per_atom_of_its_element": {"Cu 3d": 0.15, "Sn 5s": 0.1, "Sn 5p": 0.44}}, "ground_state": {"method": "r²SCAN", "program": "our DFT code", "energy_above_hull_meV_per_atom": 128, "magnetic_order": "none"}, "notes_on_the_results": {"notes": ["Within 1.5 eV of the Fermi level the density of states, per eV and atom and averaged over about 0.1 eV, is highest (0.52) at −1.30 eV. Within 1.5 eV of the Fermi level it is lowest (0.36) at +0.80 eV."]}, "run_times": {"this_property": ["Our DFT code, r²SCAN single point with density of states (5 atoms, 9×9×9 k-mesh, 16×16×16 k-mesh for the density of states): 11 s on 16 vCPUs (AMD EPYC)."]}}